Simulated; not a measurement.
{"title": "the first reaction of F• near the Si–Ge dimer bond of (*Ge)₂(*GeF)SiF, on Si₀.₅Ge₀.₅(100)-(2×1), with one F on each dimer atom, at site 4", "sort": "an etchant's first reaction at a bond", "process": "chemical etching, by neutral molecules or atoms in a vacuum, with no ions, light or solvent", "equation": "the surface + F(g) → F (on the site's own Si53), with the surface's Ge50–Si53 (the named bond) parted", "notation": "A star marks an atom that is bound to the rest of the solid, a dot a dangling bond, and (g) one molecule or atom in the gas.", "surface": "Si₀.₅Ge₀.₅(100)-(2×1), with one F on each dimer atom. It was made from the H-ended face, with F in place of each H.", "molecules": ["F, fluorine atom"], "method": {"slab": "The slab was cut from the bulk crystal, with 7 atomic layers and an H-capped back. The lowest 2 layers and their H are held. For this record DFT relaxed all but the 32 held atoms of the slab's 80 (Ge₂₈Si₂₈H₁₆F₈), in a periodic cell of 11.07 by 11.07 Å at 90° (1.22 nm²) that is 25 Å high.", "dft": "Plane-wave PAW DFT, with a cutoff of 570 eV (around which the plane waves fade out), a 2×2 mesh of k-points shifted from Γ by 0.5 and 0.5 of a step, Gaussian smearing of 0.01 eV and a dipole correction. Each gas is one molecule in a box, at the same cutoff. Structures were converged on r²SCAN+rVV10's own forces, to 0.03 eV/Å unless a doubt says otherwise, by our optimiser, in which a learned potential only chooses the next point. Each energy is then a single point with a search for lower electronic states, magnetic ones included. The values in HSE06-D3(BJ), rev-vdW-DF2 and RPBE are such single points on r²SCAN+rVV10's structures, and not those methods' own minima or saddles. RPBE has no dispersion term, so can put a state that dispersion binds, as it does a large adsorbed molecule, far too high.", "search": "Paths were searched with the potential PET-MAD (PET-MAD-S 1.6, learned from r²SCAN without spin), with D3(BJ) added. From 2 choices of reacting atoms it relaxed 111 poses with the bonds half made, tried to climb from 9 of them to saddles, and drove the bonds from 10 other starts, and found 14 paths, repeats included. The choices were of these sorts: at the reacting atom; at its neighbour. 6 of the lowest paths were then tried in DFT. The record gives one that runs downhill from the gas if there is one, and otherwise the lowest, preferring those without side reactions. Each saddle has a negative curvature in DFT, and was followed down on both sides. A lower path, or another reaction altogether, may exist. Any barrier between the gas and the path's start wasn't searched for in DFT. Beside those counts, a second search from 23 new starts, with another learned potential, offered DFT two further paths. The path that is given came from it. Paths that begin after some other reaction were refused. That was so for 1 of the first search's tries, so another reaction may come first.", "zero_point_terms": "They are harmonic, from the vibrations of 7 atoms at and around the reacting bonds, with all the others held.", "warnings": "The optimiser's points go through the program's interface for dynamics, which can warn of a trajectory's energy whenever the search jumps to an unrelated structure. A real change of electronic state at a given structure shows against its single point, and is then listed as a doubt."}, "known_errors": ["For five abstractions of H from silanes and germane by H or Br atoms in the gas, whose measured activation energies are 0.03 to 0.22 eV, r²SCAN+rVV10 and HSE06-D3(BJ) gave no barrier, and CCSD(T) on r²SCAN+rVV10's paths was 67% too low, so all missed our mark. The highest step of one atom's removal didn't predict the measured activation energies of eight whole etches of Si and SiO₂, and missed our mark. Three of those, all by halogens or their atoms, had a stage for which no path to a stable product was found, and the other five were off by 0.8 eV on average (about 80%).", "In a random 44 steps with a whole barrier, a harder search from another seed moved that by a mean 0.04 eV (3%), and lowered no highest saddle by over 0.05 eV, but in two it found only a barrier 0.3 or 0.5 eV (5 or 48%) higher. Of eight with a partial or stray path, it lowered one by 1.05 eV (75% of those barriers' mean). Of 11 with no barrier, it gave a saddle in one. ", "Energies are electronic ones, extrapolated to no smearing, with no zero-point, thermal or entropy terms and no spin–orbit coupling. They hold for this slab and coverage, and the slab's size wasn't varied for this case.", "Only this bond was searched, so the etchant may react more easily at another. "], "doubts": ["Semilocal DFT spreads an unpaired electron too widely, which usually lowers a radical's barriers, and can remove them.", "The alloy is one random arrangement, with each layer half Ge and every dimer Si–Ge, whereas Ge gathers at a real face.", "Some of these results are doubtful; see the notes after them."], "reacting_bonds": {"mechanism_searched": "A search for the cleavage of just this bond found no path from the whole etchant and surface. So this one asked only for the radical's binding to either of its atoms, and the equation tells what followed. A further try then did find a path for that cleavage, which has a record of its own.", "how_the_search_began": "at the reacting atom", "bonds_to_form": ["Si53–F81"]}, "outcome": "One saddle was found on the path. The etchant first binds elsewhere (Si40–F81), so the path starts from there.", "values": [{"quantity": "barrier, from where the etchant first binds", "definition": "The energy of the saddle less that of the path's start.", "eV": {"r²SCAN+rVV10": 0.38, "HSE06-D3(BJ)": 0.45, "rev-vdW-DF2": 0.29, "RPBE": 0.27}, "agreement": "The slab's 3 methods with dispersion span 0.16 eV, or 42% of r²SCAN+rVV10's value.", "zero_point_term_to_add_eV": {"r²SCAN+rVV10": -0.03}}, {"quantity": "saddle's energy from the gas", "definition": "The energy of the saddle less that of the reactants apart. It's negative where the saddle lies below the gas's level.", "eV": {"r²SCAN+rVV10": -2.61, "HSE06-D3(BJ)": -2.1, "rev-vdW-DF2": -3.06, "RPBE": -2.43}, "agreement": "The slab's 3 methods with dispersion agree on the sign, and span 0.96 eV, or 37% of r²SCAN+rVV10's value. RPBE, without dispersion, has the same sign as r²SCAN+rVV10.", "zero_point_term_to_add_eV": {"r²SCAN+rVV10": 0.02}}, {"quantity": "reverse barrier, for a part of the step", "definition": "The energy of the saddle less that of the path's end.", "eV": {"r²SCAN+rVV10": 1.88, "HSE06-D3(BJ)": 2.1, "rev-vdW-DF2": 1.53, "RPBE": 1.49}, "agreement": "The slab's 3 methods with dispersion span 0.57 eV, or 30% of r²SCAN+rVV10's value.", "zero_point_term_to_add_eV": {"r²SCAN+rVV10": -0.05}}, {"quantity": "reaction energy", "definition": "The energy of the path's end less that of the reactants apart. It's negative where the step releases energy. The product is the minimum in which this path ends, and may not be the lowest.", "eV": {"r²SCAN+rVV10": -4.49, "HSE06-D3(BJ)": -4.19, "rev-vdW-DF2": -4.59, "RPBE": -3.91}, "agreement": "The slab's 3 methods with dispersion agree on the sign, and span 0.40 eV, or 9% of r²SCAN+rVV10's value. RPBE, without dispersion, has the same sign as r²SCAN+rVV10.", "zero_point_term_to_add_eV": {"r²SCAN+rVV10": 0.06}}], "notes": ["HSE06-D3(BJ)'s values are less sure, since the program warned of the path's start (dispersion reference change)."], "states": {"about": "All of these are r²SCAN+rVV10's, unless a key names another method. An atom's number is its place in the cell, and a bonded neighbour is any atom within about 1.3 times the sum of the covalent radii, which at a saddle can be a mere contact. Energies count from the surface before the step, with any arriving gas far away. An imaginary wavenumber is from DFT's curvature along a direction that the optimiser's model gave, so its size is a lower limit. Bader's charges are left out where their basins were doubtful, and on a slab with covalent bonds between like atoms, where their signs can mislead. Löwdin's are on another scale, and are too positive by the electrons that their orbitals miss, as their mean shows. Atoms' moments are Hirshfeld's. A slab's gap and edges are those of the whole thin slab at its k-points, surface states and underside included, so they aren't the material's own. Those points omit Γ, so they can overstate even the slab's gap, and serve only to compare states. The dipole is the whole cell's, and is positive where its positive end is on top.", "in_order": [{"state": "the surface before the step", "is": "a minimum", "bonded_neighbours_Å": {"Si53": "F77 1.59, Ge46 2.38, Ge45 2.39, Ge50 2.46"}, "loewdin_charges_e": {"Si53": 0.78, "mean of all atoms": 0.04}, "gap_eV": {"r²SCAN+rVV10": 1.4, "HSE06-D3(BJ)": 1.82}, "band_edges_from_the_vacuum_eV": {"r²SCAN+rVV10": {"highest_filled": -7.02, "lowest_empty": -5.61}, "HSE06-D3(BJ)": {"highest_filled": -7.36, "lowest_empty": -5.54}}, "dipole_e_Å": -1.38}, {"state": "the arriving gas", "is": "an atom of F", "bonded_neighbours_Å": {"F81": "none"}, "loewdin_charges_e": {"F81": 0.0, "mean of all atoms": 0.0}, "moments_muB": {"molecule": 1.0, "F81": 1.0}}, {"state": "the path's start", "is": "a minimum", "energy_eV": -2.99, "lengths_Å": {"Si53–F81": 2.93}, "bonded_neighbours_Å": {"Si53": "F77 1.59, Ge46 2.40, Ge45 2.41, Ge50 2.45", "F81": "Si40 1.73"}, "loewdin_charges_e": {"Si53": 0.81, "F81": -0.52, "mean of all atoms": 0.04}, "gap_eV": {"r²SCAN+rVV10": 0.0, "HSE06-D3(BJ)": 0.0}, "dipole_e_Å": -1.4, "other_bonds_since_the_reactants": "Si40–F81 formed"}, {"state": "the saddle", "is": "a saddle", "energy_eV": -2.61, "lengths_Å": {"Si53–F81": 2.29}, "imaginary_wavenumber_per_cm": 266, "bonded_neighbours_Å": {"Si53": "F77 1.58, F81 2.29, Ge45 2.37, Ge46 2.37, Ge50 2.56", "F81": "Si40 2.20, Si53 2.29"}, "loewdin_charges_e": {"Si53": 0.92, "F81": -0.57, "mean of all atoms": 0.04}, "gap_eV": {"r²SCAN+rVV10": 0.0, "HSE06-D3(BJ)": 0.0}, "dipole_e_Å": -1.45, "other_bonds_since_the_reactants": "Si40–F81 formed"}, {"state": "the path's end", "is": "a minimum", "energy_eV": -4.49, "lengths_Å": {"Si53–F81": 1.59}, "bonded_neighbours_Å": {"Si53": "F81 1.59, F77 1.59, Ge46 2.36, Ge45 2.37", "F81": "Si53 1.59"}, "loewdin_charges_e": {"Si53": 1.3, "F81": -0.45, "mean of all atoms": 0.04}, "moments_muB": {"cell": 1.0, "Ge50": 0.53}, "gap_eV": {"r²SCAN+rVV10": 0.97, "HSE06-D3(BJ)": 1.39}, "dipole_e_Å": -1.21, "other_bonds_since_the_reactants": "Ge50–Si53 parted"}]}, "structures": {"about": "Positions in Å of the reacting groups and the atoms that hold them, with the vacuum along +z. The minima and saddles are r²SCAN+rVV10's. The slab is periodic in its plane, so two bonded atoms may be printed a cell apart.", "the path's start": "Si40 11.34 3.00 12.97; Ge45 9.49 4.24 13.87; Ge46 12.33 6.91 13.92; Ge50 8.76 7.79 15.10; Si53 10.46 6.03 15.16; F77 10.84 5.61 16.64; F81 12.20 3.87 14.18", "the saddle": "Si40 11.19 2.89 12.78; Ge45 9.48 4.19 13.80; Ge46 12.38 6.95 13.88; Ge50 8.94 7.62 15.15; Si53 10.71 5.77 15.07; F77 11.02 5.41 16.58; F81 12.08 4.05 14.43", "the path's end": "Si40 11.09 2.74 12.52; Ge45 9.66 4.17 13.83; Ge46 12.41 6.96 13.92; Ge50 8.23 8.36 15.23; Si53 11.07 5.49 15.20; F77 10.21 6.27 16.29; F81 12.05 4.50 15.98"}, "notes_on_the_results": {"doubts": ["By the path's end, Ge50–Si53 parted too. The search didn't ask for that, and the energies include it.", "Another proposed path, which might be lower, came to nothing in DFT. The etchant had already reacted where the path began.", "One of the potential's lowest adsorbed complexes reacted as DFT relaxed it, by this step or another, so there may be a way with no barrier.", "In the path's start and the saddle the total moment doesn't fit the number of electrons, since levels are partly filled over the k-points. That is no true spin state of one reacting site."]}, "run_times": ["r²SCAN+rVV10 relaxation, with the learned potential PET-MAD choosing the steps, 7 runs (80 to 81 atoms): 42 to 3,033 s each on 16 vCPUs (AMD EPYC, Intel Xeon).", "r²SCAN+rVV10 single point, with a search for lower electronic states, 12 runs (80 to 81 atoms): 64 to 1,475 s each on 16 vCPUs (AMD EPYC, AMD EPYC 9755, Intel Xeon, Intel Xeon 6975P-C).", "search for the step's paths with the learned potential PET-MAD and D3(BJ), 2 runs (81 atoms): 1,335 to 2,160 s each on 16 vCPUs (AMD EPYC).", "starts for a second search with the learned potential PET-MAD and D3(BJ), 2 runs (81 atoms): 72 to 120 s each on 8 vCPUs (AMD EPYC, Intel Xeon).", "searches for saddles and their ends with a learned potential, and not DFT, 2 runs (81 atoms): 34 to 62 s each on one shared H100.", "single points on a second search's paths with the learned potential PET-MAD and D3(BJ), 2 runs (81 atoms): 34 to 67 s each on 4 vCPUs (AMD EPYC, Intel Xeon).", "r²SCAN+rVV10 relaxation of a molecule in the DFT code, with the learned potential PET-MAD choosing the steps (1 atoms): 19 s on 8 vCPUs (AMD EPYC).", "r²SCAN+rVV10 single point of a molecule in the DFT code, with a search for lower electronic states (1 atoms): 22 s on 8 vCPUs (AMD EPYC).", "r²SCAN+rVV10 search for saddles and their ends in the DFT code, with the learned potential PET-MAD choosing the steps, 2 runs (81 atoms): 4,459 to 9,548 s each on 16 vCPUs (AMD EPYC, Intel Xeon).", "search for the lowest product with the learned potential PET-MAD and D3(BJ) (81 atoms): 214 s on 16 vCPUs (AMD EPYC).", "rev-vdW-DF2 single point of a molecule in the DFT code, with a search for lower electronic states (1 atoms): 17 s on 8 vCPUs (AMD EPYC).", "RPBE single point of a molecule in the DFT code, with a search for lower electronic states (1 atoms): 8 s on 8 vCPUs (AMD EPYC).", "HSE06-D3(BJ) single point of a molecule in the DFT code, with a search for lower electronic states (1 atoms): 10 s on 8 vCPUs (AMD EPYC).", "rev-vdW-DF2 single point, with a search for lower electronic states, 3 runs (80 to 81 atoms): 61 to 461 s each on 16 vCPUs (AMD EPYC, Intel Xeon).", "RPBE single point, with a search for lower electronic states, 3 runs (80 to 81 atoms): 67 to 102 s each on 16 vCPUs (AMD EPYC).", "HSE06-D3(BJ) single point, with a search for lower electronic states (80 atoms): 24 s on one H200.", "HSE06-D3(BJ) single point, with a search for lower electronic states (81 atoms): 792 s on 16 vCPUs (Intel Xeon 6975P-C).", "r²SCAN+rVV10 force constants by finite differences in the DFT code, 7 runs (80 to 81 atoms): 805 to 3,172 s each on 16 vCPUs (AMD EPYC 9755, Intel Xeon Platinum 8488C).", "r²SCAN+rVV10 force constants by finite differences in the DFT code (1 atoms): 24 s on 8 vCPUs (AMD EPYC).", "rev-vdW-DF2 single points on 3 structures in the DFT code, with a search for lower electronic states (81 atoms): 337 s on 16 vCPUs (AMD EPYC).", "RPBE single points on 3 structures in the DFT code, with a search for lower electronic states (81 atoms): 487 s on 16 vCPUs (AMD EPYC 9755).", "HSE06-D3(BJ) single points on 3 structures in the DFT code, with a search for lower electronic states (81 atoms): 3,788 s on 16 vCPUs (Intel Xeon).", "search for open lines to the bond with the learned potential PET-MAD and D3(BJ) (81 atoms): 621 s on 16 vCPUs (AMD EPYC).", "r²SCAN+rVV10 search for a direct attack in the DFT code, with the learned potential PET-MAD choosing the steps, 5 runs (81 atoms): 3,121 to 5,146 s each on 16 vCPUs (AMD EPYC, Intel Xeon).", "first guesses at the step's saddles with the learned potential PET-MAD and D3(BJ) (81 atoms): 75 s on 16 vCPUs (Intel Xeon).", "relaxations with a learned potential, and not DFT (81 atoms): 31 s on one shared H100.", "checks of the proposed structures with the learned potential PET-MAD and D3(BJ) (81 atoms): 16 s on 8 vCPUs (AMD EPYC).", "search for an intact product with the learned potential PET-MAD and D3(BJ) (81 atoms): 215 s on 16 vCPUs (AMD EPYC).", "HSE06-D3(BJ) single point, with a search for lower electronic states (81 atoms): 29 s on one H100.", "single points of a molecule or a capped cluster in HSE06-D3(BJ), ωB97M-V, r²SCAN+rVV10, in a triple-zeta basis, in the DFT code, 3 runs (1 to 24 atoms): 3 to 88 s each on 8 vCPUs (AMD EPYC, Intel Xeon)."]}